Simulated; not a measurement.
{"formula": "BaMgO2", "space_group": "Cmcm", "property": "point defect", "of": {"defect": "interstitial Ba"}, "method": {"name": "HSE06 supercell at one k-point, with the atoms held where r²SCAN left them after a search in PBEsol, and corrected for its size", "program": "VASP 6.6.1, with our DFT code for the band gap and the permittivities, and pydefect 0.10.1 for the correction"}, "notes": ["Charges from +2 to 0 were calculated, in a supercell of 48 atoms whose images lie 10.0 Å apart. There, at one mean-value k-point, away from Γ, VASP relaxed eight defect structures with PBEsol, and then, with r²SCAN, the best at each charge that the defect held. A relaxation stops, often at its first step in the second functional, once it is predicted to gain under 4 meV more in the first or 8 meV in the second, and that gain is counted. One that runs out of steps may have up to 50 meV left. The size correction (after Kumagai and Oba) uses a static permittivity of 13 to 21 by axis.", "Only its likeliest places were calculated, so a lower one may have been missed. Only the nearest neighbours are listed, so longer bonds may be left out.", "The remaining notes are on the crystal's structure and ground state.", "The gap in r²SCAN is typically 20 to 30% too narrow, by our tests."], "caution": "Some of these results are doubtful; see the notes after them.", "structure": {"cell": {"a": 3.484, "b": 12.075, "c": 5.985}, "sites": [["Ba", "4c", 0, 0.3717, 0.25], ["Mg", "4c", 0, 0.1039, 0.25], ["O", "4a", 0, 0, 0], ["O", "4c", 0, 0.6887, 0.25]], "relaxed_in": "r²SCAN", "starting_structure": "a calculated one from the Open Quantum Materials Database"}, "values": {"host_band_gap_eV": 4.68, "stable_charges": [2, 1, 0], "further_charges_may_be_stable": true, "transition_levels": [{"charges": "+2/+1", "above_valence_band_eV": null, "below_conduction_band_eV": null}, {"charges": "+1/0", "above_valence_band_eV": null, "below_conduction_band_eV": null}]}, "ground_state": {"method": "r²SCAN", "program": "our DFT code", "energy_above_hull_meV_per_atom": 72, "magnetic_order": "none"}, "notes_on_the_results": {"notes": ["VASP then ran HSE06 on two of the defect's structures and on the perfect cell, with the atoms held. Those are the states that were stable in r²SCAN or might become so, and the hybrid hasn't tested any other charge. The valence-band top is the perfect cell's highest level, moved by r²SCAN's step from its k-point to the true top, and the gap of 4.7 eV is HSE06's by our DFT code.", "A carrier is widely spread in the hybrid. In so small a cell its exchange with itself and the size correction then make its level too deep, so that isn't settled.", "As the Fermi level rises through the gap, the defect's charge goes from +2 to +1, then 0. (+2/+1) isn't settled, and came out 4.32 eV above the valence-band top and 0.36 eV below the conduction-band bottom. (+1/0) isn't settled: at a charge of 0, a further electron may well be held like the one before it, but this method can't show by how much. It isn't known whether the defect can turn negative.", "Counting from the valence-band top, the study from r²SCAN's energies, in the same gap, has (+2/+1) at 4.12 eV; (+1/0) not settled. That study's energy at a charge of +1 isn't plain r²SCAN's, whose self-interaction tends to spread a carrier. The trapped electron's energy is taken from its orbital, as calculated in the same structure without that carrier. Not all of that study's levels are settled.", "At a charge of +2, it has 3 O at 2.30 to 2.70 Å and 1 Mg at 2.79 Å, and one Mg atom has moved 1.6 Å away from it. At a charge of +1, with one unpaired electron and 58% of the atoms' spin on three Ba, it has 3 O at 2.33 to 2.65 Å and 1 Mg at 2.77 Å, and one Mg atom has moved 1.7 Å away from it.", "At a charge of +1 a carrier has a wide orbital, which in so small a cell gains up to 0.17 eV too much by exchange with itself, so it may be bound that much less. With self-interaction taken out, the study in r²SCAN traps an electron 0.57 eV from the conduction-band bottom, at a charge of +1. Methods can differ by half an eV or more on such a carrier, even on one structure.", "HSE06 often makes so wide a gap too narrow, by a few tenths of an eV or, in the widest, by over 2 eV, so levels may lie further from one edge or both than is given, and one just inside the true gap may be missed.", "The remaining notes are on the crystal's structure and ground state.", "The crystal's relaxation began in space group Pnma with 16 atoms in the primitive cell, and ended within 0.03 Å of the higher symmetry of space group Cmcm.", "Another structure of this formula, one from the Materials Project in space group P3_121, lies 17 meV per atom below the crystal."], "on_the_method": {"known_error": "This sort of defect wasn't checked systematically, but donors' levels deeper than 0.1 eV were 0.3 eV from measured ones on average, and anion vacancies' 0.5 eV."}}, "run_times": {"this_property": ["Our DFT code, r²SCAN single point (8 atoms, 80 k-points): 7 s on 4 vCPUs (Intel Xeon).", "Our DFT code, HSE06 single point with band energies (8 atoms, 48 k-points, bands at 1 k-point): 15 s on 16 vCPUs (Intel Xeon).", "Our DFT code, r²SCAN single point with band energies (8 atoms, 162 k-points, bands at 4 k-points): 9 s on 4 vCPUs (Intel Xeon).", "Our DFT code, r²SCAN DFPT Γ-point phonons, permittivity and Born charges with their ground state (8 atoms, 80 k-points, further k-points of its own for the field's response): 12 s on 16 vCPUs (AMD EPYC).", "pydefect, finite-size charge corrections, 16 runs: 2 to 3 s each on 4 vCPUs, summing to 34 s.", "Its runs, timed or not, include those on the perfect crystal, and the semilocal search for the defect's structures."]}}